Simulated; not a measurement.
{"formula": "FeV5O12", "space_group": "P1", "property": "refractive index and optical absorption", "method": {"name": "r²SCAN+U by independent particles, moved to HSE06's gap, without excitons, local fields, phonons or spin–orbit coupling", "program": "dft", "known_error": "We have no test on magnets, and in our tests on 54 other crystals with direct gaps over 1.2 eV, it missed the refractive index measured below the gap by 3% on average."}, "notes": ["HSE06 can hold up moments and open a false gap in a compound that is really a metal, as many with one d electron or a mixed valence are.", "The onsets share the error of HSE06's gap. In our tests on 44 magnetic insulators of 3d metals, HSE06 missed the measured gap, mostly an edge of absorption, by 0.7 eV on average, and was usually too wide.", "Coordinates of k are in the reciprocal axes of the conventional cell.", "The remaining notes are on the crystal's structure and ground state.", "Another structure of this formula, one from our own calculations in space group P-1, lies 11 meV per atom below the crystal.", "In our tests on oxides, the gap in r²SCAN with a U missed measured ones by 0.5 eV on average, and was about as often too wide as too narrow.", "r²SCAN+U can choose the wrong magnetic order, or give one to a crystal that really has none.", "With a U, an order of the d orbitals can distort a crystal far more than it really does."], "caution": "Some of these results are doubtful; see the notes after them.", "structure": {"cell": {"a": 5.784, "b": 6.705, "c": 6.725, "alpha": 84.08, "beta": 74.85, "gamma": 75.09}, "sites": [["Fe", "1a", 0, 0, 0], ["V", "1a", 0.0129, 0.8793, 0.5245], ["V", "1a", 0.4919, 0.2974, 0.2982], ["V", "1a", 0.5047, 0.1709, 0.824], ["V", "1a", 0.5185, 0.6965, 0.7017], ["V", "1a", 0.9994, 0.4741, 0.1145], ["O", "1a", 0.0293, 0.9997, 0.2978], ["O", "1a", 0.1256, 0.2726, 0.9517], ["O", "1a", 0.1941, 0.4426, 0.2835], ["O", "1a", 0.3119, 0.7396, 0.5402], ["O", "1a", 0.4106, 0.8892, 0.8712], ["O", "1a", 0.4791, 0.1891, 0.5338], ["O", "1a", 0.5309, 0.4637, 0.8172], ["O", "1a", 0.6022, 0.1245, 0.1065], ["O", "1a", 0.7018, 0.4597, 0.2521], ["O", "1a", 0.8153, 0.7106, 0.5539], ["O", "1a", 0.8833, 0.0473, 0.7189], ["O", "1a", 0.9893, 0.7023, 0.9924]], "relaxed_in": "r²SCAN+U (U = 2.5 eV on Fe and 1 eV on V)", "starting_structure": "a calculated one from the Alexandria database"}, "values": {"refractive_index_at_long_wavelengths": 2.78, "electronic_permittivity": 7.74, "refractive_index_at_589_nm": 1.85, "refractive_index_at_589_nm_by_polarisation": {"at 32° from b": 1.68, "at 37° from c": 1.94, "nearly perpendicular to the bc plane": 1.98}, "birefringence_at_long_wavelengths": 0.638, "birefringence_at_589_nm": 0.303, "abbe_number": null, "onset_of_direct_absorption_at_1_per_μm_eV": 0.92, "onset_above_band_gap_eV": 0.13, "onset_of_direct_absorption_at_10_per_μm_eV": 1.14, "direct_absorption_at_589_nm_per_μm": 17, "efficiency_of_an_ideal_solar_cell_0.5_μm_thick_by_direct_absorption_percent": 24.3}, "ground_state": {"method": "r²SCAN+U", "program": "dft", "energy_above_hull_meV_per_atom": 48, "magnetic_order": "ferromagnetic"}, "notes_on_the_results": {"notes": ["Every transition is moved up by 0.53 eV, which makes the least direct gap 0.92 eV, as in HSE06. The band gap in HSE06 is 0.79 eV, and without phonons nothing is absorbed between the two.", "The transition across r²SCAN+U's least direct gap, at a point near k = (0.3, 0.05, 0.1), is weak: its Kane energy 2|p|²/m is 0.04 eV, as a mean over polarisations. No transition at that point up to 3.0 eV higher has a mean Kane energy of 1 eV.", "Some polarisation reaches 1 per μm at 0.92 eV, and at 1.03 eV all of them do, a spread of 0.12 eV. The first polarisation lies nearly perpendicular to the ab plane and the last at 9° from b, 89° apart.", "Up to 8 eV, the mean ε₂, smoothed by 0.1 eV, has peaks of 7.5 at 1.4 eV, 1.9 at 3.5 eV and 4.9 at 5.0 eV.", "Light of 589 nm lies above the direct gap, so the index there is the real part of a complex one, which we haven't tested and which can change fast with the wavelength. The mean index doesn't rise from 656 nm to 486, where it is 1.93 and 1.87, so it has no Abbe number.", "Sunlight (AM1.5G) offers 55.0 mA/cm² above the band gap of 0.79 eV, of which a film 500 nm thick on a mirror, with no reflection at its front, absorbs 51.9 by direct transitions. With only the radiative loss of a perfect absorber with that gap, a film's efficiency would be 24.3%. That is as uncertain as the absorption near the edge.", "The shift exceeds the gap that it corrects, so the strength of the absorption near the edge is uncertain. Where that absorption is strong, the index is uncertain too, even at long wavelengths. In a magnet one shift for all transitions is crude, and those within an ion's own shell, which colour many such crystals, are missing.", "The remaining notes are on the crystal's structure and ground state.", "The crystal's relaxation began in space group C2 with 18 atoms in the primitive cell, and didn't keep that symmetry."]}, "run_times": {"this_property": ["HSE06 single point with band energies, 5 runs (18 atoms, 36 k-points, spin-polarised): from 99 s (bands at 8 k-points) to 2.3 min (bands at 15 k-points) on 16 vCPUs (AMD EPYC), summing to 9.4 min.", "PBEsol+U single point, 2 runs (18 atoms, 12 k-points, spin-polarised): 14 to 27 s each on 4 vCPUs (AMD EPYC).", "PBEsol+U search for the lowest filling of the orbitals (18 atoms, 12 k-points, spin-polarised, light settings): 3.5 min on 4 vCPUs (AMD EPYC).", "r²SCAN+U single point with independent-particle optics (18 atoms, 224 k-points, 163 bands, k·p interpolation between the k-points, spin-polarised): 3.3 min on 16 vCPUs (AMD EPYC).", "r²SCAN+U single point with independent-particle optics (18 atoms, 224 k-points, 1 k-point for the optics, 52 empty bands, spin-polarised): 7.5 min on 16 vCPUs (Intel Xeon).", "Together these used 5.7 vCPU-hours."]}}